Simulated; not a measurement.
{"film": "amorphous In–Ga–Zn oxide (In:Ga:Zn = 1:2:1)", "defect": "none", "method": "Plane-wave PAW DFT in VASP 6.6.1, with the potentials In_d, Ga_d_GW, Zn, O and H, at 450 eV, in a periodic amorphous cell of about 72 metal atoms, made self-consistent at the one k-point (¼, ¼, ¼). Each run begins with a rough one in PBEsol, which in a charged cell gives a BRMIX warning, as it starts from neutral atoms. Every run is a single point at a structure that r²SCAN relaxed in our DFT code, in a cell that a learned potential had quenched. r²SCAN and LAK are meta-GGAs, and HSE06 is a screened hybrid. A shift is a core electron's binding energy, as XPS sees it, less its element's mean in the perfect cell. An initial-state shift has no hole, and is that of the depth of r²SCAN's 1s level, for the metals too. A shift with the hole comes from the cost in total energy of taking an electron from one atom's O 1s, In 3d, Ga 2p or Zn 2p shell and out of the cell, while the valence electrons relax, without spin, and the atoms and the other core electrons are held. That cost less the 1s level's depth is set against its mean over eight O, or two atoms of that metal, drawn at random from the perfect cell, and the difference is added to the initial-state shift. So a cell's drawn atoms of one element have the same mean shift in every method, and the methods' agreement on the metals is partly by construction. The crystals were relaxed in r²SCAN in VASP, and then run likewise. In, Ga and Zn count as bonded to O within 2.65, 2.35 and 2.5 Å, and to H within 2.45, 2.2 and 2.25, and H to O within 1.3.", "film's_making": "The film is modelled by 8 cubic, periodic and stoichiometric cells of 171 atoms, with no surface and no hydrogen of their own. A learned potential cooled each from a melt, at 10 K/ps from 1,900 to 700 K, at no pressure. r²SCAN relaxed the cells to zero pressure, though a cube keeps a shear stress of about 1 GPa, and aged them: it put a vacancy (neutral, and +2) or a proton at each O, or a hydride beside each metal atom, relaxed, undid that and relaxed again, and kept any form that was over 0.04 eV lower with no O–O or metal–metal bond. A wider search can still find lower ones. A sputtered or ALD film isn't made so, and its structure may differ.", "known_errors": "An initial-state shift can have the wrong sign beside a defect: in our first 450 or so defects, r²SCAN's hole added 0.4 to 1.0 eV at a hydroxyl, and took 0.3 to 1.0 eV from a metal with trapped electrons, 0.2 ± 0.1 from a hydride's metal and 0.1 ± 0.2 from an O beside a vacancy. Beside a charged defect that was alone, with no free carriers, the shifts would be roughly 0.2 eV higher for each positive charge and lower for each negative one, which can be 100% of them, and that isn't added. The few drawn atoms leave the zero of the shifts with a hole unsure by about 0.04 eV, or 8% of a shift of 0.5 eV. In five defects' cells, a cutoff of 600 eV or four k-points moved r²SCAN's shifts by at most 0.01 eV, or 2% of their mean size. Between gases, such shifts were within about 5% of those of PySCF with all electrons, though each metal had only two or three gases. No larger cell was tried, and no second code has repeated a film.", "lab_check": "Against hydroxyls' measured O 1s shifts in eight crystalline hydroxides and oxyhydroxides, r²SCAN's were 14% (0.16 eV) off on average, mostly too small, which passes our bar of 25%. LAK's and HSE06's were 12% off. In amorphous InGaZnO₄, ZnGa₂O₄ and ZnAl₂O₄, seven separations of O 1s from a metal's line, less the same in that metal's own oxide, were 92% (0.23 eV) off in r²SCAN, which misses that bar, though the sources themselves scatter by 0.1 to 0.3 eV. The shifts of metal–metal bonds in GaSe and InSe had the right sign and were 33% too small, but are too few for a test. No shift at a vacancy or a hydride was checked.", "series": "XPS shifts: perfect cells of amorphous In–Ga–Zn oxide (In:Ga:Zn = 1:2:1)", "cell": {"name": "cell 8", "atoms": "In18 Ga36 Zn18 O99", "side_Å": 12.93, "film's_density_g/cm³": 5.66}, "atoms": [{"line": "In 3d of atom 3", "neighbours": "O at 2.04, 2.12, 2.15, 2.17 and 2.19 Å; nearest metal Ga at 3.06 Å", "initial-state_shift_in_r²SCAN_eV": 0.38, "shift_with_the_hole_eV": {"r²SCAN": 0.4, "LAK": 0.39, "HSE06": 0.41}}, {"line": "In 3d of atom 9", "neighbours": "O at 2.04, 2.06, 2.16, 2.33, 2.33 and 2.37 Å; nearest metal Ga at 3.16 Å", "initial-state_shift_in_r²SCAN_eV": 0.09, "shift_with_the_hole_eV": {"r²SCAN": 0.07, "LAK": 0.08, "HSE06": 0.06}}, {"line": "Ga 2p of atom 35", "neighbours": "O at 1.85, 1.89, 1.92, 2.03 and 2.30 Å; nearest metal Ga at 2.92 Å", "initial-state_shift_in_r²SCAN_eV": 0.35, "shift_with_the_hole_eV": {"r²SCAN": 0.27, "LAK": 0.31, "HSE06": 0.28}}, {"line": "Ga 2p of atom 46", "neighbours": "O at 1.82, 1.82, 1.85 and 1.86 Å; nearest metal Zn at 2.89 Å", "initial-state_shift_in_r²SCAN_eV": -0.3, "shift_with_the_hole_eV": {"r²SCAN": -0.22, "LAK": -0.26, "HSE06": -0.23}}, {"line": "Zn 2p of atom 63", "neighbours": "O at 1.95, 1.96, 2.01 and 2.06 Å; nearest metal Zn at 3.00 Å", "initial-state_shift_in_r²SCAN_eV": 0.11, "shift_with_the_hole_eV": {"r²SCAN": 0.19, "LAK": 0.19, "HSE06": 0.19}}, {"line": "Zn 2p of atom 71", "neighbours": "O at 1.84, 1.87 and 1.96 Å; nearest metal Zn at 2.79 Å", "initial-state_shift_in_r²SCAN_eV": 0.18, "shift_with_the_hole_eV": {"r²SCAN": 0.11, "LAK": 0.1, "HSE06": 0.1}}, {"line": "O 1s of atom 77", "neighbours_(and_how_many_O_each_metal_has)": "Ga at 2.00 Å (6 O), Zn at 2.02 Å (4 O), In at 2.19 Å (6 O), In at 2.19 Å (5 O)", "initial-state_shift_in_r²SCAN_eV": -0.06, "shift_with_the_hole_eV": {"r²SCAN": -0.24, "LAK": -0.27, "HSE06": -0.24}}, {"line": "O 1s of atom 87", "neighbours_(and_how_many_O_each_metal_has)": "Ga at 1.82 Å (4 O), In at 2.12 Å (6 O), In at 2.19 Å (5 O)", "initial-state_shift_in_r²SCAN_eV": -0.51, "shift_with_the_hole_eV": {"r²SCAN": -0.52, "LAK": -0.52, "HSE06": -0.53}}, {"line": "O 1s of atom 106", "neighbours_(and_how_many_O_each_metal_has)": "Ga at 1.80 Å (4 O), Ga at 1.89 Å (5 O), Ga at 1.97 Å (5 O)", "initial-state_shift_in_r²SCAN_eV": -0.05, "shift_with_the_hole_eV": {"r²SCAN": 0.21, "LAK": 0.22, "HSE06": 0.22}}, {"line": "O 1s of atom 127", "neighbours_(and_how_many_O_each_metal_has)": "Ga at 1.81 Å (4 O), Ga at 1.86 Å (4 O)", "initial-state_shift_in_r²SCAN_eV": 0.22, "shift_with_the_hole_eV": {"r²SCAN": 0.3, "LAK": 0.32, "HSE06": 0.32}}, {"line": "O 1s of atom 136", "neighbours_(and_how_many_O_each_metal_has)": "Zn at 1.92 Å (4 O), Ga at 1.99 Å (5 O), Ga at 2.09 Å (6 O), In at 2.18 Å (6 O)", "initial-state_shift_in_r²SCAN_eV": -0.2, "shift_with_the_hole_eV": {"r²SCAN": -0.27, "LAK": -0.29, "HSE06": -0.27}}, {"line": "O 1s of atom 160", "neighbours_(and_how_many_O_each_metal_has)": "Ga at 1.85 Å (4 O), Zn at 1.91 Å (4 O), In at 2.18 Å (6 O)", "initial-state_shift_in_r²SCAN_eV": -0.07, "shift_with_the_hole_eV": {"r²SCAN": -0.09, "LAK": -0.06, "HSE06": -0.1}}, {"line": "O 1s of atom 164", "neighbours_(and_how_many_O_each_metal_has)": "Zn at 1.95 Å (4 O), Ga at 1.95 Å (5 O), Ga at 2.02 Å (5 O), Zn at 2.03 Å (4 O)", "initial-state_shift_in_r²SCAN_eV": 0.78, "shift_with_the_hole_eV": {"r²SCAN": 0.74, "LAK": 0.74, "HSE06": 0.76}}, {"line": "O 1s of atom 168", "neighbours_(and_how_many_O_each_metal_has)": "Ga at 1.84 Å (4 O), Zn at 1.93 Å (4 O), Zn at 1.96 Å (4 O)", "initial-state_shift_in_r²SCAN_eV": 0.08, "shift_with_the_hole_eV": {"r²SCAN": 0.05, "LAK": 0.06, "HSE06": 0.04}}], "initial-state_shifts_of_all_its_atoms_in_r²SCAN_eV": {"In": {"atoms": 18, "standard_deviation": 0.3, "least": -0.43, "most": 0.61, "mean_by_neighbours,_where_three_or_more_have_them": {"the 7 with 5 O": 0.14, "the 11 with 6 O": -0.09}}, "Ga": {"atoms": 36, "standard_deviation": 0.26, "least": -0.48, "most": 0.49, "mean_by_neighbours,_where_three_or_more_have_them": {"the 18 with 4 O": -0.03, "the 16 with 5 O": 0.05}}, "Zn": {"atoms": 18, "standard_deviation": 0.26, "least": -0.52, "most": 0.43, "mean_by_neighbours,_where_three_or_more_have_them": {"the 14 with 4 O": 0.0, "the 3 with 5 O": -0.05}}, "O": {"atoms": 99, "standard_deviation": 0.34, "least": -0.75, "most": 0.93, "mean_by_neighbours,_where_three_or_more_have_them": {"the 15 with Ga2Zn": -0.12, "the 4 with Ga2Zn2": 0.44, "the 7 with Ga3": 0.03, "the 7 with In2Ga": -0.4, "the 5 with In2Ga2": 0.16, "the 6 with In2GaZn": -0.04, "the 5 with In3Ga": 0.06, "the 14 with InGa2": 0.03, "the 11 with InGa2Zn": 0.13, "the 8 with InGaZn": -0.21, "the 4 with InGaZn2": 0.04}}}, "mean_binding_energy_of_O_1s_less_a_metal_line's,_less_the_same_in_its_crystalline_oxide_eV": {"In 3d, against In₂O₃": {"r²SCAN": 0.24, "LAK": 0.24, "HSE06": 0.2}, "Ga 2p, against β-Ga₂O₃": {"r²SCAN": -0.26, "LAK": -0.25, "HSE06": -0.25}, "Zn 2p, against ZnO": {"r²SCAN": -0.29, "LAK": -0.26, "HSE06": -0.26}}, "mean_seconds_for_one_hole_on_16_vCPUs,_with_the_last_two_starting_from_r²SCAN's_orbitals": {"the start in PBEsol": 286, "r²SCAN": 485, "LAK": 520, "HSE06": 3029}, "run_times": ["r²SCAN ground state, with core levels and field gradients, in VASP (171 atoms): 720 s on 16 vCPUs (Intel Xeon).", "single points with a core hole in r²SCAN, then LAK, then HSE06, in VASP, 14 runs (171 atoms): 3,288 to 5,642 s each on 16 vCPUs (AMD EPYC, Intel Xeon).", "LAK ground state, with core levels and field gradients, in VASP (171 atoms): 942 s on 16 vCPUs (AMD EPYC).", "HSE06 ground state, with core levels and field gradients, in VASP (171 atoms): 3,872 s on 16 vCPUs (AMD EPYC)."]}